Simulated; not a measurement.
{"formula": "Ni3Zn", "space_group": "I4/mmm", "property": "magnetic ground state among collinear orders", "method": {"name": "r²SCAN", "program": "dft", "known_error": "On metals of V to Ni other than oxides and halides in our tests, it told rightly whether a magnet has a net moment or is an antiferromagnet in 82 of 96, made strong magnets' net moments 14% too large on average, and gave moments to 13 of 22 that have no magnetic order. Its competing phases and elements may have used any of our builds. Put on one zero, their energies agreed within 0.13 meV per atom in nine of ten, but about one magnetic run in fifty ended in another state."}, "notes": ["The moments are spins alone, and a site's is that within a sphere whose radius is about 0.4 of its atom's shortest bond.", "A label such as Ni1 counts that element's sites, in the structure's order.", "Moments that are too large can reverse the polarisation's sign, as they do in iron.", "In our tests r²SCAN made most magnetic metals' net moments too large, a few by over half. A weak moment can be several times too large, and even a large one may not be real."], "caution": "Some of these results are doubtful; see the notes after them.", "structure": {"cell": {"a": 3.575, "c": 6.904}, "sites": [["Ni", "2a", 0, 0, 0], ["Ni", "4d", 0, 0.5, 0.25], ["Zn", "2b", 0, 0, 0.5]], "relaxed_in": "r²SCAN", "starting_structure": "a calculated one from the Materials Project"}, "values": {"magnetic_order": "ferromagnetic", "kind_of_order_is_decided_in_this_method": true, "net_moment_μB_per_formula_unit": 1.55, "magnetisation_T": 0.41, "site_moments_μB": {"Ni1": 0.72, "Ni2": 0.5}, "spin_polarisation_at_fermi_level_percent": -62, "list_of_orders": [{"order": "parallel spins", "energy_meV_per_magnetic_atom": 0}, {"order": "spins opposed in 1/4 of the Ni1–Ni2 pairs at 2.48 Å, 1/4 of the Ni2–Ni2 pairs at 2.53 Å, half of the Ni1–Ni1 pairs at 3.58 Å and half at 4.28 Å (0.4 μB on Ni)", "energy_meV_per_magnetic_atom": 31}, {"order": "spins opposed in 1/4 of the Ni1–Ni2 pairs at 2.48 Å, half of the Ni2–Ni2 pairs at 2.53 Å, half of the Ni1–Ni1 pairs at 3.58 Å and half at 4.28 Å (0.3 to 0.6 μB on Ni)", "energy_meV_per_magnetic_atom": 34}]}, "ground_state": {"method": "r²SCAN", "program": "dft", "energy_above_hull_meV_per_atom": 20}, "notes_on_the_results": {"notes": ["By their coarse meshes of k-points, the list's energies can be several meV off.", "The polarisation is averaged over about 0.1 eV, and is negative since it favours the minority spin.", "This is the lowest state found from 11 collinear starts. The list's distances and energies, per Ni, are from rougher runs with fewer k-points, on the structure relaxed from parallel spins. With the two compared states relaxed and with the full k-points, the best other state of short period (spins opposed in 1/4 of the Ni1–Ni2 pairs at 2.48 Å, half of Ni2–Ni2 at 2.53 Å, half of Ni1–Ni1 at 3.58 Å and half at 4.28 Å) lies 34 meV per Ni higher. An order that turns over less often, as with two layers up and two down, or unevenly, as with one spin in four, lies closer to parallel spins, at +31 meV per Ni in the rougher runs, but isn't counted as the best other state. The list leaves out further states, from +35 up."]}}